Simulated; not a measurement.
{"formula": "MgMnPa2O8", "space_group": "C2", "property": "Bader charges", "method": {"name": "r²SCAN, with Bader's analysis of the density", "program": "our DFT code", "known_error": "In our tests on over 100 crystals, our DFT code's and VASP's mean charges of an element differed by 0.01 e in the median, and by about 0.3 e at most, in perchlorates, where our DFT code's match a calculation with all the electrons."}, "notes": ["Sites are numbered by element in the order of the structure's list, and are given only where an element's atoms differ by 0.05 e or more.", "A Bader charge is not an oxidation state: in a salt it's usually smaller, and in an alloy it also counts how the atoms share the space.", "Our own script averages the atoms' charges, and gives any maximum of the density on a bond between two like atoms of a non-metal or metalloid to those atoms.", "The values leave out spin–orbit coupling.", "The remaining notes are on the crystal's structure and ground state.", "Few compounds of Pa have been made, so a missing competing phase is likelier than usual.", "r²SCAN can choose the wrong magnetic order, or give one to a crystal that really has none."], "caution": "The crystal's structure or ground state is in some doubt; see the notes after the results.", "structure": {"cell": {"a": 6.667, "b": 10.772, "c": 5.004, "beta": 128.93}, "sites": [["Mg", "2a", 0, 0, 0], ["Mn", "2b", 0, 0.833, 0.5], ["Pa", "2a", 0, 0.5452, 0], ["Pa", "2b", 0, 0.2757, 0.5], ["O", "4c", 0.1509, 0.7081, 0.4148], ["O", "4c", 0.1626, 0.1229, 0.8823], ["O", "4c", 0.2436, 0.9396, 0.494], ["O", "4c", 0.249, 0.8735, 0.9777]], "relaxed_in": "r²SCAN", "starting_structure": "a calculated one from the Alexandria database"}, "values": {"mean_charges_e": {"Mg": 1.77, "Mn": 1.99, "Pa": 3.01, "O": -1.22}, "charges_of_unlike_sites_e": {"O1": -1.13, "O2": -1.25, "O3": -1.27, "O4": -1.23}, "mean_basin_volumes_Å3": {"Mg": 4.7, "Mn": 7.1, "Pa": 14.8, "O": 12.3}}, "ground_state": {"method": "r²SCAN", "program": "our DFT code", "energy_above_hull_meV_per_atom": 48, "magnetic_order": "antiferromagnetic"}, "notes_on_the_results": {"notes": ["The remaining notes are on the crystal's structure and ground state.", "The crystal's relaxation began in space group I-4 with 12 atoms in the primitive cell, and didn't keep that symmetry.", "Without a U, the gap in r²SCAN of a compound with moments on an open d shell can be several times too narrow."]}, "run_times": {"this_property": ["Our DFT code, r²SCAN single point with Bader charges (24 atoms, 144 k-points, spin-polarised): 2.8 min on 16 vCPUs (Intel Xeon)."]}}